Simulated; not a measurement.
{"formula": "LaWBO6", "space_group": "P2_1", "property": "elastic stiffness", "method": {"name": "r²SCAN, from the stresses under strains of about 1% with the atoms relaxed, at 0 K", "program": "dft", "known_error": "In our tests of r²SCAN on semiconductors and insulators without moments, the bulk modulus was typically 6% from the measured one (167 crystals), and the shear modulus 4%, mostly too high (57)."}, "notes": ["The constants are the independent ones, in Voigt's notation, with x along a and y in the plane of a and b.", "The first three moduli are a polycrystal's, as Hill's means of Reuss's and Voigt's bounds, and they give the sound speeds and the Debye temperature. The hydrostatic bulk modulus is a single crystal's, in the limit of zero pressure. The minimum conductivity is Cahill's estimate of what vibrations alone would carry in the same solid fully disordered, at high temperature, and isn't the crystal's.", "An elastically stable crystal can still have unstable vibrations.", "The values leave out spin–orbit coupling.", "The remaining notes are on the crystal's structure and ground state.", "In a wide-gap oxide of Ti, V, Nb, Ta, Mo or W, the gap in r²SCAN is typically 0 to 15% below the measured edge of absorption, by our tests."], "values": {"bulk_modulus_GPa": 113, "shear_modulus_GPa": 39.6, "young_modulus_GPa": 106, "poisson_ratio": 0.34, "elastically_stable": true, "elastic_constants_GPa": {"C11": 179, "C12": 87.0, "C13": 87.9, "C22": 162, "C23": 78.7, "C33": 173, "C44": 29.1, "C55": 34.5, "C66": 60.6, "C15": -8.7, "C25": -15.1, "C35": 10.3, "C46": -8.0}, "density_g_per_cm3": 6.18, "hydrostatic_bulk_modulus_GPa": 112, "bulk_modulus_bounds_GPa": [112, 113], "shear_modulus_bounds_GPa": [37.1, 42.2], "universal_anisotropy_index": 0.7, "bulk_over_shear_modulus": 2.85, "young_moduli_along_x_y_z_GPa": [115, 103, 109], "linear_compressibilities_along_x_y_z_per_TPa": [2.55, 3.57, 2.78], "longitudinal_sound_speed_km_per_s": 5.18, "transverse_sound_speed_km_per_s": 2.53, "mean_sound_speed_km_per_s": 2.84, "debye_temperature_K": 362, "minimum_lattice_thermal_conductivity_W_per_m_K": 1.0}, "structure": {"cell": {"a": 6.033, "b": 4.103, "c": 9.465, "beta": 99.82}, "sites": [["La", "2a", 0.1425, 0, 0.1981], ["W", "2a", 0.2878, 0.9366, 0.6449], ["B", "2a", 0.3838, 0.4169, 0.0015], ["O", "2a", 0.0596, 0.0123, 0.7455], ["O", "2a", 0.1756, 0.5175, 0.0043], ["O", "2a", 0.2322, 0.0145, 0.4586], ["O", "2a", 0.2812, 0.5054, 0.6591], ["O", "2a", 0.4273, 0.5183, 0.2691], ["O", "2a", 0.436, 0.0917, 0.0331]], "relaxed_in": "r²SCAN", "starting_structure": "a calculated one from the Materials Project"}, "ground_state": {"method": "r²SCAN", "program": "dft", "energy_above_hull_meV_per_atom": 3, "magnetic_order": "none"}, "run_times": {"this_property": ["r²SCAN relaxation in a fixed cell for the elastic constants, 7 runs (18 atoms, 80 k-points): from 44 s (4 steps) to 2.6 min (7 steps) on 4 vCPUs, summing to 8.8 min.", "r²SCAN relaxation in a fixed cell for the elastic constants, 2 runs (18 atoms, 80 k-points): 5 s (8 steps) and 5 s (7 steps) on one H100 GPU.", "Together these used 35 vCPU-minutes and 10 s of an H100."]}}